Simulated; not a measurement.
{"formula": "RbNbF5", "space_group": "C2/c", "property": "effective masses", "method": {"name": "r²SCAN without spin–orbit coupling or phonons, as the bare bands' conductivity masses, averaged over each edge's carriers at 300 K", "program": "The DFT code and BoltzTraP2 26.3.1"}, "notes": ["A carrier's mass is the harmonic mean over directions.", "The distance to the next band is the least at one k-point, among the states within 0.1 eV of the edge.", "A density-of-states mass is that of one band with both spins which would hold as many carriers.", "The moments are held in their order, which a real crystal may have lost at 300 K. Another order, even of nearly the same energy, can halve or double a heavy mass.", "Values are capped at 50 mₑ. A heavier mass is only rough, and the interpolation's noise can make it far too light.", "Coordinates of k are in the reciprocal axes of the conventional cell.", "The remaining notes are on the crystal's structure and ground state.", "r²SCAN can choose the wrong magnetic order, or give one to a crystal that really has none."], "caution": "Some of these results are doubtful; see the notes after them.", "structure": {"cell": {"a": 8.057, "b": 7.949, "c": 8.063, "beta": 91.61}, "sites": [["Rb", "4e", 0, 0.475, 0.25], ["Nb", "4a", 0, 0, 0], ["F", "4e", 0, 0.0492, 0.25], ["F", "8f", 0.0353, 0.2409, 0.5392], ["F", "8f", 0.2361, 0.0449, -0.0049]], "relaxed_in": "r²SCAN", "starting_structure": "a calculated one from the Alexandria database"}, "values": {"electron_mass_mₑ": 5.3, "electron_masses_by_direction_mₑ": {"along c": 1.8, "normal to the bc plane": "over 50", "along b": "over 50"}, "electron_density_of_states_mass_mₑ": 15, "effective_density_of_conduction_states_at_300_K_per_cm3": 1.5e+21, "conduction_bottom_at": "zone-boundary point k = (0.5, 0.5, −0.5)", "distance_to_the_next_conduction_band_of_its_spin_eV": 0.0, "distance_to_the_conduction_bottom_of_the_other_spin_eV": 0.48, "hole_mass_mₑ": 4.4, "hole_masses_by_direction_mₑ": {"along c": 1.5, "along b": "over 50", "normal to the bc plane": "over 50"}, "hole_density_of_states_mass_mₑ": 14, "effective_density_of_valence_states_at_300_K_per_cm3": 1.3e+21, "valence_top_at": "zone-boundary point k = (1, 0, −0.5)", "distance_to_the_next_valence_band_of_its_spin_eV": 0.0, "distance_to_the_valence_top_of_the_other_spin_eV": "over 3"}, "ground_state": {"method": "r²SCAN", "program": "dft", "energy_above_hull_meV_per_atom": 61, "magnetic_order": "ferromagnetic", "kind_of_order_is_decided_in_this_method": false}, "notes_on_the_results": {"notes": ["The conduction band comes within 0.02 eV of its bottom at a point near k = (0.27, 0.07, 0.47) too.", "Electrons, whose edge lies at the zone-boundary point k = (0.5, 0.5, −0.5): 1.78 mₑ along c, 540 normal to the bc plane and 670 along b, with a harmonic mean of 5.31. Their band comes within 0.02 eV of that edge at a point near k = (0.27, 0.07, 0.47), where the gap counts as direct. Their density-of-states mass, that of one band with both spins which would hold as many carriers as all their valleys do, is 15.4 mₑ. At the edge's own wavevector, the next band of its spin lies 0.01 eV higher. Among the states within 0.1 eV of the edge, that vertical distance falls to zero. The other spin's edge lies about 0.48 eV higher.", "The valence band comes within 0.02 eV of its top at a point near k = (0.27, 0.07, 0.47) too.", "Holes, whose edge lies at the zone-boundary point k = (1, 0, −0.5): 1.46 mₑ along c, 830 along b and 1100 normal to the bc plane, with a harmonic mean of 4.36. Their band comes within 0.02 eV of that edge at a point near k = (0.27, 0.07, 0.47), where the gap counts as direct. Their density-of-states mass, that of one band with both spins which would hold as many carriers as all their valleys do, is 14.2 mₑ. Two bands of one spin meet at the edge, to within 5 meV. The other spin's edge lies about 5.02 eV lower.", "HSE06 puts the conduction bottom at Γ, so the electrons' masses may differ from these.", "The gap of these bands, 0.71 eV, is well under HSE06's, 2.28, so their edges may be other states than the real ones, or have other shapes.", "The remaining notes are on the crystal's structure and ground state.", "The crystal's relaxation moved far from the starting structure.", "The magnetic order is undecided, since the lowest states are too close to rank with confidence.", "Without a U, the gap in r²SCAN of a compound with moments on an open d shell can be several times too narrow."], "on_the_method": {"known_error": "We have no test on magnets or on bands as narrow as its electrons' and holes', whose masses depend strongly on the functional, and whose real carriers often hop as small polarons."}}, "run_times": {"this_property": ["r²SCAN single point with band energies, 7 runs (14 atoms, 192 k-points, spin-polarised): from 11 s (bands at 60 k-points) to 59 s (bands at 320 k-points) on 16 vCPUs, summing to 3.0 min.", "BoltzTraP2, band interpolation and Boltzmann transport (14 atoms, 5 bands, 615 irreducible k-points): 21 s on 4 vCPUs (Intel Xeon).", "Together these used 49 vCPU-minutes."]}}